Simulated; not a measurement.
{"formula": "BaAu6Ge2", "space_group": "P4/mmm", "property": "optical response and colour of a metal", "method": {"name": "r²SCAN", "program": "dft", "known_error": "In our tests on 21 metals, its reflectance near 633 nm missed the measured one by 4 percentage points in the median, but by 19 to 28 in copper, TiN and AuAl₂, and in an earlier test by 38 in VN."}, "notes": ["The spectrum is that of independent particles, without local fields or spin–orbit coupling. The free electrons' damping isn't calculated, but taken as 0.1 eV. The transitions between bands are smeared by 0.1 eV, and their lifetimes, which would smooth peaks and dips, are left out.", "A reflectance is a flat surface's at normal incidence, and the colour is that of its mirror reflection in daylight. They and ε are means over polarisations. The film is free-standing and has that mean ε, and the sunlight is AM1.5G. The sphere is far smaller than the wavelength, and a value for a range is a mean over photon energy.", "r²SCAN puts the filled d bands of Au too high, so any transitions from them begin too low, in a true metal by some tenths of an eV.", "The lowest plasmon is taken as the first energy at which ε₁ rises through zero with an ε₂ under 2, or under 5 if that zero is sharp. The strongest peak of energy loss can lie far higher. Over 8 eV ε₁ often grazes zero, so the plasmon can be many eV wide, and another zero could have counted. Its energy hasn't been tested against measurement."], "values": {"unscreened_plasma_energy_of_free_electrons_eV": 4.95, "polarisation_of_plasmon_and_onset": "none, as they are those of the mean ε", "lowest_plasmon_eV": 11.23, "interband_onset_eV": null, "reflectance_percent": {"450 nm": 60, "550 nm": 62, "633 nm": 60, "650 nm": 60}, "permittivity_at_633_nm": {"ε1": -5.1, "ε2": 22}, "interband_ε2": {"0.5 eV": 41, "0.75 eV": 42, "1 eV": 33, "1.25 eV": 32, "1.5 eV": 26, "2 eV": 21, "3 eV": 11, "5 eV": 5.1}, "plasmonic_quality_−ε1/ε2_at_633_nm": 0.24, "colour_CIELAB": {"L*": 82, "a*": -2, "b*": 0, "C*": 2}, "sunlight_absorbed_by_an_opaque_piece_percent": 37, "daylight_through_a_10_nm_film_percent": 22, "width_of_hyperbolic_range_eV": 0.0, "absorption_of_a_small_sphere_in_water_um2_per_um3": {"400 to 700 nm": 17, "700 to 1350 nm": 5.0}, "mean_interband_ε2_from_800_to_2500_nm": 35}, "structure": {"cell": {"a": 4.666, "c": 8.522}, "sites": [["Ba", "1a", 0, 0, 0], ["Au", "1b", 0, 0, 0.5], ["Au", "1d", 0.5, 0.5, 0.5], ["Au", "4i", 0, 0.5, 0.2996], ["Ge", "2h", 0.5, 0.5, 0.1601]], "relaxed_in": "r²SCAN", "starting_structure": "a calculated one from the Alexandria database"}, "ground_state": {"method": "r²SCAN", "program": "dft", "energy_above_hull_meV_per_atom": 51, "magnetic_order": "none"}, "notes_on_the_results": {"notes": ["The free electrons' plasma energy is 4.95 eV (4.9 across c and 5.0 along c). The mean ε₁ first rises through zero at 6.06 eV, but with an ε₂ of 4.4 that is too damped to count as a plasmon. With such a loss a zero counts only if its width is under a fifth of its energy, and this one's width is more than that energy. The lowest zero that is sharp, or has little loss, is the plasmon at 11.23 eV.", "The mean ε₂ of the transitions between bands is already over 1 at 0.3 eV, the lowest energy that is looked at, so no onset is given. A clear window, in which it stays under 1 just above the plasmon, is looked for only where the plasmon lies under 5 eV.", "At 633 nm, depending on the polarisation, it reflects 56% across c and 66% along c, a contrast of 10 points.", "The absorption of a small sphere of it in water has no strong, clear peak between 0.5 and 5 eV, but rises to 82 μm² per μm³ by 5 eV. The sphere's plasmon needs ε₁ near −3.5 and a small ε₂.", "From 6.40 eV to 7.78 eV, ε₁ is negative for one polarisation and positive for another, and that is the widest of several such stretches. But to count as hyperbolic it has to be larger in size than ε₂ in both, and no such range is 0.05 eV wide. Within that stretch it comes nearest at 7.48 eV, where ε is −0.56 + 4.2i across c and 0.51 + 4.5i along c."]}, "run_times": {"this_property": ["r²SCAN single point with independent-particle optics (9 atoms, 384 k-points, 192-point k-mesh for the optics, 138 bands, k·p interpolation between the k-points): 70 s on 4 vCPUs (AMD EPYC)."]}}